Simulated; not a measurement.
{"formula": "C6H18I4N2Pb", "space_group": "P2_1/c", "property": "refractive index and optical absorption", "method": {"name": "r²SCAN with spin–orbit coupling, by independent particles, with the shift that would give HSE06's gap without the coupling, and without excitons, local fields or phonons", "program": "dft", "known_error": "In our tests it missed 15 measured gaps of compounds of Tl, Pb or Bi by 0.4 eV on average, mostly too low, and eight refractive indices were 4% too high."}, "notes": ["Each transition is smeared by 0.1 eV, which limits how well an onset is placed.", "Local fields would lower the index and the absorption most for light polarised perpendicular to its layers. In our tests on four layered semiconductors, that index less the one within the layers was 0.2 to 0.6 too high, so a large birefringence may be half the real one, and a small one many times too small or of the wrong sign.", "If this is a halide perovskite, its gap with the coupling is far too narrow: in our tests by 0.5 eV with germanium, and in static cubic cells by 1.1 to 2.1 with tin and 1.5 with lead.", "The remaining notes are on the crystal's structure and ground state.", "Without spin–orbit coupling, the gap in r²SCAN+rVV10 of a halide of Tl or Pb is typically about 10% too narrow.", "With spin–orbit coupling a gap in r²SCAN+rVV10 is usually too narrow, so it needn't be nearer the real one than the gap without."], "caution": "Some of these results are doubtful; see the notes after them.", "values": {"refractive_index_at_long_wavelengths": 2.04, "electronic_permittivity": 4.16, "refractive_index_at_589_nm": 2.25, "refractive_index_at_589_nm_by_polarisation": {"perpendicular to the bc plane": 2.16, "along b": 2.28, "along c": 2.32}, "birefringence_at_long_wavelengths": 0.067, "birefringence_at_589_nm": 0.16, "abbe_number": null, "onset_of_direct_absorption_at_1_per_μm_eV": 2.05, "onset_above_band_gap_eV": 0.0, "onset_of_direct_absorption_at_10_per_μm_eV": 2.82, "direct_absorption_at_589_nm_per_μm": 1.8, "efficiency_of_an_ideal_solar_cell_0.5_μm_thick_by_direct_absorption_percent": 20.7}, "structure": {"cell": {"a": 11.605, "b": 8.349, "c": 9.054, "beta": 107.35}, "sites": [["N", "4e", 0.2447, 0.0051, 0.6767], ["H", "4e", 0.1764, 0.538, 0.0843], ["H", "4e", 0.211, 0.0245, 0.7683], ["H", "4e", 0.2693, 0.1164, 0.6457], ["H", "4e", 0.3105, 0.7223, 0.251], ["H", "4e", 0.3426, 0.6909, 0.9965], ["H", "4e", 0.4115, 0.5625, 0.3281], ["H", "4e", 0.3853, 0.0959, 0.4821], ["H", "4e", 0.4798, 0.7214, 0.1413], ["H", "4e", 0.4918, 0.5846, 0.8478], ["Pb", "2a", 0, 0, 0], ["C", "4e", 0.3479, 0.6105, 0.223], ["C", "4e", 0.4069, 0.6346, 0.0966], ["C", "4e", 0.4582, 0.0178, 0.5486], ["I", "4e", 0.0529, 0.6836, 0.8276], ["I", "4e", 0.2805, 0.0825, 0.0798]], "relaxed_in": "r²SCAN+rVV10", "starting_structure": "a measured one from the Crystallography Open Database"}, "ground_state": {"method": "r²SCAN+rVV10", "program": "dft", "energy_above_hull_meV_per_atom": 42, "magnetic_order": "none"}, "notes_on_the_results": {"notes": ["Every transition is moved up by 0.28 eV, which without the coupling would make the least direct gap 2.81 eV, as in HSE06. The coupling narrows r²SCAN's least direct gap by 0.77 eV, to 1.76 eV, which the shift makes 2.05 eV. It narrows r²SCAN's band gap by 0.76 eV, and the same change turns the 2.80 eV in HSE06 into 2.05 eV.", "The absorption at 589 nm is rough: near that height above the edge, a sum on this k-mesh without the coupling is up to 60% off the converged absorption. The absorption that is given below without the coupling is the converged one.", "Some polarisation reaches 1 per μm at 2.05 eV, and at 2.33 eV all of them do, a spread of 0.28 eV. The first polarisation lies along b and the last nearly perpendicular to the bc plane, 90° apart.", "Up to 9 eV, the mean ε₂, smoothed by 0.1 eV, has peaks of 2.1 at 3.0 eV, 3.0 at 3.6 eV, 2.8 at 4.7 eV and 3.8 at 7.5 eV.", "Light of 589 nm lies above the direct gap, so the index there is the real part of a complex one, which we haven't tested and which can change fast with the wavelength. The mean index rises by 0.0109 from 656 to 486 nm, for an Abbe number of 114.5, which doesn't count, since the crystal absorbs at or near those wavelengths.", "Sunlight (AM1.5G) offers 13.6 mA/cm² above the band gap of 2.05 eV, of which a film 500 nm thick on a mirror, with no reflection at its front, absorbs 12.9. With only the radiative loss of a perfect absorber with that gap, a film's efficiency would be 20.7%.", "Without the coupling, by the same functional and shift, absorption would reach 1 per μm at 2.81 eV, which is 0.01 eV above its band gap of 2.80 eV; the spread between polarisations would be 0.59 eV; the index at 589 nm would be 2.10; the Abbe number would be 9.2; a film's efficiency would be 6.2%.", "The remaining notes are on the crystal's structure and ground state.", "The ground state's band edges weren't searched for again with spin–orbit coupling, so its gap with that may be too wide."]}, "run_times": {"this_property": ["r²SCAN single point, 2 runs (62 atoms): 9 s (12 k-points) and 16 s (48 k-points) on 16 vCPUs (AMD EPYC).", "r²SCAN single point with band energies, 2 runs (62 atoms, 12 k-points): 18 s (bands at 22 k-points) and 46 s (bands at 60 k-points) on 16 vCPUs (AMD EPYC).", "HSE06 single point with band energies (62 atoms, 12 k-points, bands at 6 k-points): 46 s on 32 vCPUs (AMD EPYC).", "r²SCAN+SOC single point with band energies (62 atoms, 12 k-points, with a search for the band edges over many further k-points): 36 s on 16 vCPUs (AMD EPYC).", "r²SCAN+SOC single point with independent-particle optics (62 atoms, 24 k-points, 192-point k-mesh for the optics, 628 bands): 11 min on 16 vCPUs (AMD EPYC).", "r²SCAN single point with independent-particle optics, 2 runs (62 atoms, 24 k-points, 314 bands): 83 s (k·p interpolation between the k-points) and 2.0 min (192-point k-mesh for the optics) on 16 vCPUs (AMD EPYC).", "Together these used 4.8 vCPU-hours."]}}